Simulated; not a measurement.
{"formula": "Sr2WN3", "space_group": "P-1", "property": "electronic permittivity and Born charges", "method": {"name": "HSE06 perturbation theory, with the ions held, on the structure from r²SCAN", "program": "dft", "known_error": "In our tests of HSE06 on 19 crystals without moments, the electronic permittivity was typically 2% from the measured one, and at worst 35% too low."}, "notes": ["The indices and the reflectance, at normal incidence, hold well below the gap and above the vibrations, and the polarisability is by Clausius and Mossotti's relation. A single permittivity is a mean over directions, and the single index and the reflectance follow from the mean electronic permittivity. The principal indices are listed lowest first, and the birefringence is their spread.", "Tensors have x along a and y in the plane of a and b, and a Born tensor is that of the atom at its site's listed position, with a row for each direction of the field. An element's sites are numbered in the structure's order.", "The structure's stability wasn't tested in HSE06.", "The values leave out spin–orbit coupling.", "The remaining notes are on the crystal's structure and ground state.", "The gap in r²SCAN is typically 20 to 30% too narrow, by our tests."], "caution": "Some of these results are doubtful; see the notes after them.", "values": {"electronic_permittivity": 5.42, "refractive_index": 2.33, "principal_refractive_indices": [2.229, 2.262, 2.484], "birefringence": 0.255, "reflectance_below_the_gap": 0.159, "electronic_polarisability_Å3_per_formula_unit": 14.7, "electronic_permittivity_tensor": [[5.04, -0.12, -0.2], [-0.12, 5.2, 0.31], [-0.2, 0.31, 6.02]], "born_charges_e": [{"site": "Sr1", "mean": 2.57, "tensor": [[2.78, -0.19, -0.2], [-0.02, 2.3, 0.35], [-0.02, 0.15, 2.64]]}, {"site": "Sr2", "mean": 2.67, "tensor": [[2.64, 0.23, 0.19], [0.08, 2.9, -0.42], [0.05, -0.23, 2.46]]}, {"site": "W", "mean": 1.11, "tensor": [[-0.21, -0.49, 0.37], [-0.79, 2.49, -0.66], [0.56, -0.95, 1.05]]}, {"site": "N1", "mean": -2.5, "tensor": [[-1.59, 0.77, 0.14], [0.79, -4.15, -0.5], [0.08, -0.61, -1.77]]}, {"site": "N2", "mean": -1.34, "tensor": [[-2.22, -0.49, -0.42], [-0.38, -1.26, 0.31], [-0.18, 0.38, -0.54]]}, {"site": "N3", "mean": -2.51, "tensor": [[-1.4, 0.17, -0.09], [0.32, -2.28, 0.92], [-0.48, 1.26, -3.85]]}]}, "structure": {"cell": {"a": 5.939, "b": 6.154, "c": 6.884, "alpha": 72.69, "beta": 68.51, "gamma": 63.92}, "sites": [["Sr", "2i", 0.0822, 0.1923, 0.1815], ["Sr", "2i", 0.3457, 0.5648, 0.2892], ["W", "2i", 0.3482, 0.0629, 0.6935], ["N", "2i", 0.0988, 0.3662, 0.7548], ["N", "2i", 0.3129, 0.9036, 0.4917], ["N", "2i", 0.4106, 0.829, 0.9239]], "relaxed_in": "r²SCAN", "starting_structure": "a guess, made by putting other elements into another crystal's structure, and relaxing or resizing it with learned potentials"}, "ground_state": {"method": "r²SCAN", "program": "dft", "energy_above_hull_meV_per_atom": 31, "magnetic_order": "none"}, "notes_on_the_results": {"notes": ["Where the gap without exact exchange is narrow or closed, as it is here, HSE06's electronic permittivity can be far off."]}, "run_times": {"this_property": ["HSE06 single point (12 atoms, 48 k-points): 50 s on 16 vCPUs (Intel Xeon).", "HSE06 DFPT permittivity and Born charges with their ground state (12 atoms, 48 k-points, further k-points of its own for the field's response): 1.9 min on 32 vCPUs (Intel Xeon).", "Together these used 75 vCPU-minutes."]}}